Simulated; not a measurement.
{"formula": "MgPtAl3", "space_group": "P2_1/m", "property": "plasma frequency and Fermi velocity", "method": {"name": "r²SCAN", "program": "The DFT code and BoltzTraP2 26.3.1", "known_error": "In our tests on 28 metals, its plasma frequencies missed the measured ones by 13% in the median and were mostly too high, most of all in the magnets Fe and FeSn, at 1.7 and 2.6 times the measured."}, "notes": ["BoltzTraP2 interpolated the bands from 834 irreducible k-points. The sums over the Fermi surface are at 300 K, without spin–orbit coupling. The plasma frequency is Drude's, unscreened. All electrons are taken to have one mean free path λ, which isn't calculated. Correlations that make electrons heavier are left out."], "structure": {"cell": {"a": 6.363, "b": 3.815, "c": 7.645, "beta": 107.76}, "sites": [["Mg", "2e", 0.1717, 0.25, 0.1725], ["Pt", "2e", 0.4945, 0.25, 0.7508], ["Al", "2e", 0.0843, 0.25, 0.6404], ["Al", "2e", 0.6493, 0.25, 0.4789], ["Al", "2e", 0.6661, 0.25, 0.0967]], "relaxed_in": "r²SCAN", "starting_structure": "a calculated one from the Alexandria database"}, "values": {"plasma_frequency_eV": 5.39, "rms_fermi_velocity_1e5_m_per_s": 7.31, "resistivity_times_mean_free_path_1e-16_ohm_m2": 13.3, "lowest_plasma_frequency_eV": 4.54, "highest_plasma_frequency_eV": 6.29, "resistivity_times_mean_free_path_along_best_axis_1e-16_ohm_m2": 10.1, "resistivity_times_mean_free_path_along_worst_axis_1e-16_ohm_m2": 17.0}, "ground_state": {"method": "r²SCAN", "program": "dft", "energy_above_hull_meV_per_atom": 66, "magnetic_order": "none"}, "notes_on_the_results": {"notes": ["The plasma frequency is 6.29 eV along b, 5.19 at 5° from the normal to the ab plane and 4.54 at 5° from a, with a root mean square of 5.39. On their own k-mesh, these sums have 0.37 states per eV and atom at the Fermi level.", "The resistivity times λ is 10.1 × 10⁻¹⁶ Ω m² along b, 14.8 at 5° from the normal to the ab plane and 17.0 at 5° from a, with a harmonic mean of 13.3."]}, "run_times": {"this_property": ["r²SCAN single point with band energies, 5 runs (10 atoms, 240 k-points): from 7 s (bands at 118 k-points) to 15 s (bands at 834 k-points) on 16 vCPUs (AMD EPYC), summing to 51 s.", "BoltzTraP2, band interpolation and Boltzmann transport, 3 runs (10 atoms, 7 bands): from 10 s (834 irreducible k-points) to 14 s (326 irreducible k-points) on 4 vCPUs (AMD EPYC), summing to 38 s.", "Together these used 16 vCPU-minutes."]}}